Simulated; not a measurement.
{"title": "AsH₂C(CH₃)₃(g) + Cl* → AsHC(CH₃)₃* + HCl(g), at a surface Ga atom on GaAs(110)", "sort": "exchange with a surface group", "process": "epitaxy on GaAs from the vapour, or its doping, pretreatment or contamination", "equation": "AsH₂C(CH₃)₃(g) + Cl* → AsHC(CH₃)₃* + HCl(g)", "surface": "GaAs(110): unreconstructed, and the face of cleavage rather than the usual one of growth. It is clean but for the reacting site. The site is two bonded surface atoms (Ga and As), of which the first bears Cl and the second H. The step takes place at the first of those two atoms. In the equation, * marks a group on the surface.", "molecules": ["tert-butylarsine"], "series": [{"series": "exchange with a surface group, as the reaction changes (crystal: GaAs; face: (110); cover of the other sites: none; other atom's group: H; at a surface Ga atom)", "what_changes": "the reaction", "here": "AsH₂C(CH₃)₃(g) + Cl* → AsHC(CH₃)₃* + HCl(g)"}, {"series": "exchange with a surface group, as the crystal changes (reaction: AsH₂C(CH₃)₃(g) + Cl* → AsHC(CH₃)₃* + HCl(g); face: (110); cover of the other sites: none; other atom's group: H)", "what_changes": "the crystal", "here": "GaAs, at a surface Ga atom"}, {"series": "exchange with a surface group, as the face changes (reaction: AsH₂C(CH₃)₃(g) + Cl* → AsHC(CH₃)₃* + HCl(g); crystal: GaAs; cover of the other sites: none; other atom's group: H; at a surface Ga atom)", "what_changes": "the face", "here": "(110)"}], "method": {"slab": "The slab has 5 atomic layers, and was built at the bulk's r²SCAN+rVV10 lattice constants. Its lowest layer is held, as is the underside's ending of H. The top's reconstruction and cover were chosen, and weren't tested against others. For this record DFT relaxed all but the 24 held atoms of the slab's 74 (Ga₃₀As₃₀H₁₃Cl), in a periodic cell of 11.98 by 11.30 Å at 90° (1.35 nm²) that is 27.5 Å high.", "dft": "Plane-wave PAW DFT in our DFT code, with a cutoff of 510 eV (around which the plane waves fade out), a 2×2 mesh of k-points shifted from Γ by 0.5 and 0.5 of a step, Gaussian smearing of 0.02 eV and a dipole correction. Each gas is one molecule in a box, at the same cutoff. Structures were converged on r²SCAN+rVV10's own forces, to 0.03 eV/Å unless a doubt says otherwise, by our optimiser, in which a learned potential only chooses the next point. Each energy is then a single point with a search for lower electronic states, magnetic ones included. The values in HSE06-D3(BJ), rev-vdW-DF2, RPBE and ωB97M-V are such single points on r²SCAN+rVV10's structures, and not those methods' own minima or saddles. RPBE has no dispersion term, so can put a state that dispersion binds, as it does a large adsorbed molecule, far too high.", "search": "Paths were searched with the potential PET-MAD (PET-MAD-S 1.6, learned from r²SCAN without spin), with D3(BJ) added. From 1 choice of reacting atoms it relaxed 106 poses with the bonds half made, tried to climb from 12 of them to saddles, and drove the bonds from 10 other starts, and found 8 paths, repeats included. 3 of the lowest paths were then tried in DFT. The record gives one that runs downhill from the gas if there is one, and otherwise the lowest, preferring those without side reactions. A lower path, or another reaction altogether, may exist. Any barrier between the gas and the path's start wasn't searched for in DFT. For the adsorbed gas, DFT also began from a like step's form, with this step's elements put in and relaxed on a learned potential.", "zero_point_terms": "They are harmonic, from the vibrations of 10 atoms at and around the reacting bonds, with all the others held. Each is for r²SCAN+rVV10's own states, and needn't suit a method whose value is between others. None is given for a value whose free molecule isn't wholly among those atoms.", "warnings": "The optimiser's points go through the program's interface for dynamics, which can warn of a trajectory's energy whenever the search jumps to an unrelated structure. A real change of electronic state at a given structure shows against its single point, and is then listed as a doubt."}, "known_errors": ["This sort of step hasn't been checked against measurements. Where 17 of our saddles' energies from the gas were set against experiments, mostly for small molecules on silicon and metals, r²SCAN+rVV10 was off by 0.38 eV on average (70% of their mean size), and too low in 16. On the same structures the error was 0.30 eV (55%) in rev-vdW-DF2, 0.28 eV (51%) in RPBE.", "In 94 random steps of this kind, a second search with two to four times the tries found a path more than 0.1 eV lower, or one with no barrier, in 6, where barriers averaged 1.0 eV. Six slower ones hadn't ended, and neither search can find a mechanism that wasn't among its routes.", "On our structures, mostly of non-metals, VASP's single points repeated 133 of r²SCAN+rVV10's barriers to 0.008 eV on average (1% of their mean size), and 159 reaction energies to 0.012 eV (1%). A finer k-mesh moved such values by under 0.01 eV on average (under 1%), and by 0.17 eV at most.", "Energies are electronic ones, extrapolated to no smearing, with no zero-point, thermal or entropy terms and no spin–orbit coupling. They hold for this slab and coverage, and the slab's size wasn't varied for this case."], "doubts": ["Some of these results are doubtful; see the notes after them."], "reacting_bonds": {"site_and_mechanism": "the molecule's H atom bonds to the surface group's Cl atom, and the rest of the molecule stays on the surface", "bonds_to_form": ["H89–Cl74"], "bonds_to_break": ["As75–H89"], "pairs_that_the_search_drew_together": ["As75–Ga5"], "bonds_free_to_break_or_stay": ["Ga5–Cl74"]}, "outcome": "No saddle was found. The atoms were dragged into the product's bonding, and fell out of it when they were let go. So as far as it was followed, the step needs only the rise to the products apart. The rest of the way to the gas wasn't calculated.", "values": [{"quantity": "rise with no saddle", "definition": "The energy of the products apart less that of the adsorbed complex. r²SCAN+rVV10 found no saddle on the way. The other methods didn't test for one.", "eV": {"r²SCAN+rVV10": 2.03, "HSE06-D3(BJ)": 2.11, "rev-vdW-DF2": 1.72, "RPBE": 1.28, "ωB97M-V": 2.1}, "agreement": "The slab's 4 methods with dispersion span 0.39 eV, or 19% of r²SCAN+rVV10's value.", "zero_point_term_to_add_eV": {"r²SCAN+rVV10": -0.08}}, {"quantity": "adsorption energy", "definition": "The energy of the adsorbed complex less that of the reactants apart. It's negative where the gas binds, before it reacts. Only places near the reacting sites were searched.", "eV": {"r²SCAN+rVV10": -1.24, "HSE06-D3(BJ)": -1.51, "rev-vdW-DF2": -1.0, "RPBE": -0.18, "ωB97M-V": -1.29}, "agreement": "The slab's 4 methods with dispersion agree on the sign, and span 0.51 eV, or 41% of r²SCAN+rVV10's value. RPBE, without dispersion, has the same sign as r²SCAN+rVV10."}, {"quantity": "reaction energy", "definition": "The energy of the products apart less that of the reactants apart. It's negative where the step releases energy. The surface after was relaxed from this path's end, and may not be in its lowest form.", "eV": {"r²SCAN+rVV10": 0.79, "HSE06-D3(BJ)": 0.61, "rev-vdW-DF2": 0.72, "RPBE": 1.1, "ωB97M-V": 0.81}, "agreement": "The slab's 4 methods with dispersion agree on the sign, and span 0.20 eV, or 25% of r²SCAN+rVV10's value. RPBE, without dispersion, has the same sign as r²SCAN+rVV10."}, {"quantity": "reaction energy to the lowest product found", "definition": "The same equation's energy, to the lowest product of a separate search over sites and conformers, which a learned potential proposed and DFT relaxed. No path to that product was calculated. This case's series take this value. In it Ga5 is bonded to As75, As3, As17 and As2; As75 is bonded to H90, C76 and Ga5.", "eV": {"r²SCAN+rVV10": 0.48, "HSE06-D3(BJ)": 0.27, "rev-vdW-DF2": 0.42, "RPBE": 0.79, "ωB97M-V": 0.45}, "agreement": "The slab's 4 methods with dispersion agree on the sign, and span 0.21 eV, or 44% of r²SCAN+rVV10's value. RPBE, without dispersion, has the same sign as r²SCAN+rVV10."}], "states": {"about": "All of these are r²SCAN+rVV10's, unless a key names another method. An atom's number is its place in the cell, and a bonded neighbour is any atom within about 1.3 times the sum of the covalent radii, which at a saddle can be a mere contact. Energies count from the surface before the step, with any arriving gas far away. Stiff vibrations are the harmonic ones above 1300 cm⁻¹, of the atoms around the reacting bonds alone. A slab's gap and edges are those of the whole thin slab at its k-points, surface states and underside included, so they aren't the material's own. Those points omit Γ, so they can overstate even the slab's gap, and serve only to compare states. Where a molecule has no bound empty level, its LUMO is a state of its box. The dipole is the whole cell's, and is positive where its positive end is on top.", "in_order": [{"state": "the surface before the step", "is": "a minimum", "lengths_Å": {"Ga5–Cl74": 2.19}, "stiff_vibrations_per_cm": [2196], "bonded_neighbours_Å": {"Ga5": "Cl74 2.19, As3 2.43, As17 2.45, As2 2.53", "Cl74": "Ga5 2.19"}, "bader_charges_e": {"Ga5": 0.99, "Cl74": -0.63}, "gap_eV": {"r²SCAN+rVV10": 1.8, "HSE06-D3(BJ)": 2.19}, "band_edges_from_the_vacuum_eV": {"r²SCAN+rVV10": {"highest_filled": -5.71, "lowest_empty": -3.91}, "HSE06-D3(BJ)": {"highest_filled": -5.9, "lowest_empty": -3.71}}, "dipole_e_Å": -0.3}, {"state": "the arriving gas", "is": "a molecule of AsC₄H₁₁", "lengths_Å": {"As75–H89": 1.52}, "stiff_vibrations_per_cm": [2159, 2173], "bonded_neighbours_Å": {"As75": "H90 1.52, H89 1.52, C76 2.01", "H89": "As75 1.52"}, "bader_charges_e": {"As75": 0.73, "H89": -0.27}, "homo_lumo_gap_eV": {"r²SCAN+rVV10": 5.76, "HSE06-D3(BJ)": 5.99}}, {"state": "the adsorbed complex", "is": "a minimum off the path, the lowest that was found with the gas whole, which may lie at another site", "energy_eV": -1.24, "lengths_Å": {"As75–H89": 1.5, "As75–Ga4": 2.56, "H83–Ga6": 2.87}, "stiff_vibrations_per_cm": [2179, 2235, 2259], "bonded_neighbours_Å": {"Ga4": "As1 2.42, As16 2.43, As2 2.47, As75 2.56", "Ga6": "As3 2.39, As1 2.41, As18 2.43", "As75": "H90 1.50, H89 1.50, C76 1.99, Ga4 2.56", "H83": "C81 1.09", "H89": "As75 1.50"}, "bader_charges_e": {"Ga4": 0.74, "Ga6": 0.67, "As75": 0.69, "H83": -0.02, "H89": -0.19, "sum over the atoms from the gas": 0.22}, "gap_eV": {"r²SCAN+rVV10": 1.83, "HSE06-D3(BJ)": 2.23}, "dipole_e_Å": 0.42, "other_bonds_since_the_reactants": "Ga4–As75 formed"}, {"state": "the path's start", "is": "a minimum", "energy_eV": -1.07, "lengths_Å": {"H89–Cl74": 4.29, "As75–H89": 1.51, "As75–Ga5": 4.95, "Ga5–Cl74": 2.2}, "other_bonds_since_the_reactants": "Ga11–As75 formed"}, {"state": "the path's end", "is": "no minimum, but the point to which the atoms were dragged", "energy_eV": 0.76, "lengths_Å": {"H89–Cl74": 1.28, "As75–H89": 5.52, "As75–Ga5": 4.57, "Ga5–Cl74": 7.26}, "other_bonds_since_the_reactants": "Ga11–As75 formed"}, {"state": "the surface after the step", "is": "a minimum", "lengths_Å": {"As75–Ga5": 4.61}, "stiff_vibrations_per_cm": [2148, 2167], "bonded_neighbours_Å": {"Ga5": "As3 2.37, As17 2.38, As2 2.45", "As75": "H90 1.52, C76 2.02, Ga11 2.46"}, "bader_charges_e": {"Ga5": 0.7, "As75": 0.23}, "gap_eV": {"r²SCAN+rVV10": 1.58, "HSE06-D3(BJ)": 2.0}, "band_edges_from_the_vacuum_eV": {"r²SCAN+rVV10": {"highest_filled": -5.12, "lowest_empty": -3.54}, "HSE06-D3(BJ)": {"highest_filled": -5.35, "lowest_empty": -3.35}}, "dipole_e_Å": 0.03, "other_bonds_since_the_reactants": "Ga11–As75 formed"}, {"state": "the leaving gas", "is": "a molecule of HCl", "lengths_Å": {"H89–Cl74": 1.28}, "stiff_vibrations_per_cm": [2971], "bonded_neighbours_Å": {"Cl74": "H89 1.28", "H89": "Cl74 1.28"}, "bader_charges_e": {"Cl74": -0.29, "H89": 0.29}, "homo_lumo_gap_eV": {"r²SCAN+rVV10": 7.77, "HSE06-D3(BJ)": 8.29}}]}, "structures": {"about": "Positions in Å of the reacting groups and the atoms that hold them, with the vacuum along +z. The slab is periodic in its plane, so two bonded atoms may be printed a cell apart. The minima and saddles are r²SCAN+rVV10's.", "the path's start": "As2 4.01 1.44 15.10; As3 8.01 1.12 15.50; Ga5 6.19 2.71 15.25; Ga11 6.00 -3.15 15.08; As17 6.00 4.15 13.29; Cl74 5.98 3.87 17.10; As75 6.24 -1.81 17.29; C76 5.58 -2.67 18.96; C77 4.05 -2.57 18.94; H78 3.66 -3.04 19.84; H79 3.71 -1.53 18.93; H80 3.62 -3.09 18.08; C81 6.03 -4.12 18.94; H82 5.68 -4.62 19.85; H83 5.62 -4.67 18.09; H84 7.12 -4.21 18.91; C85 6.15 -1.92 20.15; H86 5.79 -2.39 21.07; H87 7.24 -1.97 20.17; H88 5.85 -0.88 20.17; H89 5.75 -0.39 17.48; H90 7.69 -1.57 17.62", "the surface after the step": "As2 3.99 1.45 15.11; As3 8.03 1.14 15.52; Ga5 6.20 2.47 14.81; Ga11 5.98 -3.03 15.39; As17 6.01 4.22 13.20; As75 5.92 -1.42 17.25; C76 5.38 -2.52 18.87; C77 3.86 -2.61 18.87; H78 3.52 -3.12 19.77; H79 3.39 -1.62 18.85; H80 3.49 -3.18 18.01; C81 6.00 -3.90 18.88; H82 5.72 -4.43 19.80; H83 5.66 -4.51 18.04; H84 7.09 -3.85 18.84; C85 5.85 -1.72 20.08; H86 5.53 -2.23 21.00; H87 6.94 -1.63 20.11; H88 5.43 -0.71 20.09; H90 7.41 -1.52 17.50"}, "notes_on_the_results": {"doubts": ["In the adsorbed complex, from which the rise with no saddle counts, the gas is bonded to Ga4 and not to the reacting site. It binds there by 1.24 eV in r²SCAN+rVV10, so much of that value may be its release, and not the reaction's own barrier."]}, "run_times": ["relaxations with the learned potential PET-MAD and D3(BJ) (74 atoms): 25 s on 8 vCPUs (AMD EPYC).", "search for the step's paths with the learned potential PET-MAD and D3(BJ), 2 runs (90 atoms): 1,137 to 1,891 s each on 16 vCPUs (AMD EPYC, Intel Xeon).", "r²SCAN+rVV10 relaxation in our DFT code, with the learned potential PET-MAD choosing the steps, 12 runs (74 to 90 atoms): 79 to 526 s each on 16 vCPUs (AMD EPYC, AMD EPYC 9755, Intel Xeon).", "r²SCAN+rVV10 single point in our DFT code, with a search for lower electronic states, 14 runs (74 to 90 atoms): 127 to 420 s each on 16 vCPUs (AMD EPYC, AMD EPYC 9755, Intel Xeon, Intel Xeon 6975P-C).", "r²SCAN+rVV10 relaxation of a molecule in our DFT code, with the learned potential PET-MAD choosing the steps, 2 runs (2 to 16 atoms): 23 to 36 s each on 8 vCPUs (AMD EPYC, Intel Xeon).", "r²SCAN+rVV10 single point of a molecule in our DFT code, with a search for lower electronic states, 2 runs (2 to 16 atoms): 21 to 24 s each on 8 vCPUs (AMD EPYC, Intel Xeon).", "r²SCAN+rVV10 search for saddles and their ends in our DFT code, with the learned potential PET-MAD choosing the steps (90 atoms): 5,106 s on 16 vCPUs (AMD EPYC).", "rev-vdW-DF2 single point of a molecule in our DFT code, with a search for lower electronic states, 2 runs (2 to 16 atoms): 15 to 18 s each on 8 vCPUs (AMD EPYC).", "RPBE single point of a molecule in our DFT code, with a search for lower electronic states, 2 runs (2 to 16 atoms): 6 to 15 s each on 8 vCPUs (AMD EPYC).", "HSE06-D3(BJ) single point of a molecule in our DFT code, with a search for lower electronic states, 2 runs (2 to 16 atoms): 17 to 27 s each on 8 vCPUs (AMD EPYC).", "ωB97M-V single point of a molecule in our DFT code, with a search for lower electronic states, 2 runs (2 to 16 atoms): 32 to 60 s each on 8 vCPUs (AMD EPYC).", "rev-vdW-DF2 single point in our DFT code, with a search for lower electronic states, 2 runs (74 to 88 atoms): 85 to 147 s each on 16 vCPUs (AMD EPYC, Intel Xeon).", "RPBE single point in our DFT code, with a search for lower electronic states, 2 runs (74 to 88 atoms): 59 to 139 s each on 16 vCPUs (AMD EPYC, Intel Xeon).", "HSE06-D3(BJ) single point in our DFT code, with a search for lower electronic states, 2 runs (74 to 88 atoms): 25 to 29 s each on one H100.", "ωB97M-V single point in our DFT code, with a search for lower electronic states, 2 runs (74 to 88 atoms): 59 to 75 s each on one H100.", "rev-vdW-DF2 single points on 2 structures in our DFT code, with a search for lower electronic states (90 atoms): 492 s on 16 vCPUs (AMD EPYC 9755).", "RPBE single points on 2 structures in our DFT code, with a search for lower electronic states (90 atoms): 425 s on 16 vCPUs (AMD EPYC 9755).", "HSE06-D3(BJ) single points on 2 structures in our DFT code, with a search for lower electronic states (90 atoms): 49 s on one H100.", "ωB97M-V single points on 2 structures in our DFT code, with a search for lower electronic states (90 atoms): 135 s on one H100.", "r²SCAN+rVV10 force constants by finite differences in our DFT code, 3 runs (74 to 90 atoms): 920 to 2,687 s each on 16 vCPUs (AMD EPYC 9755, Intel Xeon, Intel Xeon 6975P-C).", "r²SCAN+rVV10 force constants by finite differences in our DFT code, 2 runs (2 to 16 atoms): 27 to 74 s each on 8 vCPUs (AMD EPYC).", "search for the lowest product with the learned potential PET-MAD and D3(BJ), 2 runs (90 atoms): 220 to 253 s each on 16 vCPUs (Intel Xeon)."]}